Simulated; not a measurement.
{"formula": "Ba2CuF6", "space_group": "Cmce", "property": "surface energy and band edges", "of": {"face": "(1 1 0)", "termination": "F, with Ba at 0.36 Å beneath it as cut"}, "method": {"name": "r²SCAN on a slab, with HSE06 for the band edges that are marked so", "program": "dft", "known_error": "Magnets with a gap are untested, and on ten faces of other crystals ionisation energies were on average 0.8 eV too low in r²SCAN and 0.4 eV off in HSE06, and up to 1.7 and 1.1 too low."}, "notes": ["The slab was started in the crystal's magnetic order, and no other was tried at the face.", "The band edges are the crystal's own, and leave out the face's states in the gap.", "The moments are sizes, for each element's outermost atoms, however deep those lie. Each is within a sphere whose radius is about 0.4 of its atom's shortest bond, so a change in that bond at the face changes the value by that alone.", "The cut breaks 16.0 Ba–F (2.60 to 2.96 Å) and 4.0 Cu–F (1.94 Å) bonds per nm², for the two new faces together.", "The slab's atoms weren't shaken in DFT, so any distortion that orders the orbitals at the face may have been missed. In our tests with a U on six faces whose ions have a choice of orbitals, shaking lowered two surface energies, by 12 and 23%.", "The slab is bare and stoichiometric. A learned potential (PET-OMat) chose its cut and starting positions, from which r²SCAN relaxed it, with its middle held. A reconstruction may have been missed.", "The remaining notes are on the crystal's structure and ground state.", "r²SCAN can choose the wrong magnetic order, or give one to a crystal that really has none."], "caution": "Some of these results are doubtful; see the notes after them.", "values": {"surface_energy_J_per_m2": 0.61, "ionisation_energy_eV": 5.17, "electron_affinity_eV": 3.52, "ionisation_energy_hse06_eV": 6.93, "electron_affinity_hse06_eV": 2.18, "gap_at_face_eV": 0.94, "filled_surface_states_above_valence_top_eV": 0.18, "empty_surface_states_below_conduction_bottom_eV": 0.53, "tensile_surface_stress_averaged_over_directions_N_per_m": 0.3, "outer_atoms_move_out_from_slab_middle_A": {"F": -0.32}, "moment_within_spheres_of_topmost_atoms_μB": {"Cu": 0.74}, "their_moment_within_spheres_in_the_crystal_μB": {"Cu": 0.76}}, "structure": {"cell": {"a": 15.785, "b": 5.831, "c": 5.925}, "sites": [["Ba", "8d", 0.35, 0, 0], ["Cu", "4a", 0, 0, 0], ["F", "8d", 0.1188, 0, 0], ["F", "8e", 0.25, 0.248, 0.25], ["F", "8f", 0, 0.2843, 0.1687]], "relaxed_in": "r²SCAN", "starting_structure": "a measured one from the Crystallography Open Database", "slab": {"atoms": 54, "thickness_A": 16.4, "surface_cell": {"a": 5.92, "b": 8.41, "gamma": 90.0}}}, "ground_state": {"method": "r²SCAN", "program": "dft", "energy_above_hull_meV_per_atom": 0, "magnetic_order": "ferromagnetic", "kind_of_order_is_decided_in_this_method": false}, "notes_on_the_results": {"notes": ["The surface stress isn't converged with thickness: a thinner slab gives 0.5 N/m.", "Another cut of this face gives 0.59 J/m².", "The remaining notes are on the crystal's structure and ground state.", "The crystal's relaxation moved far from the starting structure.", "The magnetic order is undecided, since the lowest states are too close to rank with confidence.", "Without a U, the gap in r²SCAN of a compound with moments on an open d shell can be several times too narrow."]}, "run_times": {"this_property": ["The learned potential PET-OMat, first guess at the structure, which DFT may not use (18 atoms): 9 s on 4 vCPUs (AMD EPYC).", "The learned potential PET-OMat, screening and relaxations of candidate slabs, 3 runs (at most 96 atoms): from 1.9 min (1 face) to 10 min (14 faces) on 16 vCPUs (AMD EPYC), summing to 14 min.", "r²SCAN relaxation in a fixed cell, 8 runs (spin-polarised, cell with vacuum): from 29 s (36 atoms, 6 k-points, 6 steps) to 2.6 min (108 atoms, 4 k-points, 7 steps) on 16 vCPUs (AMD EPYC), summing to 9.5 min.", "r²SCAN single point, 13 runs (spin-polarised): from 16 s (18 atoms, 140 k-points) to 1.8 min (108 atoms, 6 k-points, cell with vacuum) on 16 vCPUs (AMD EPYC), summing to 10 min.", "r²SCAN single point, 3 runs (18 atoms, spin-polarised): from 26 s (60 k-points) to 33 s (48 k-points) on 4 vCPUs (AMD EPYC), summing to 86 s.", "r²SCAN single point with band energies, 4 runs (spin-polarised, cell with vacuum): from 2.5 min (54 atoms, 12 k-points, bands at 22 k-points) to 5.0 min (108 atoms, 6 k-points, bands at 17 k-points) on 16 vCPUs (AMD EPYC), summing to 14 min.", "r²SCAN single point with band energies (18 atoms, 36 k-points, bands at 1 k-point, spin-polarised): 17 s on 4 vCPUs (AMD EPYC).", "HSE06 single point with band energies (18 atoms, 36 k-points, bands at 2 k-points, spin-polarised): 41 s on 16 vCPUs (AMD EPYC).", "HSE06 single point, 4 runs (spin-polarised, cell with vacuum): from 1.7 min (36 atoms, 6 k-points) to 5.0 min (72 atoms, 4 k-points) on 16 vCPUs (AMD EPYC), summing to 11 min.", "Together these used 16 vCPU-hours.", "These runs were for 4 cuts of its faces together."]}}